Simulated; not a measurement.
{"property": "migration barrier of a dopant or an impurity", "host": "Y2O3", "host_structure": "bixbyite", "guest": "Hf", "defect": "interstitial Hf", "charge": 2, "unpaired_electrons": 0, "choice_of_charge": "A rough first look in r²SCAN tried the charges +4, +3 and +2. This one was taken as the lowest of those over part of the gap. It needn't be the stable one at a given Fermi level.", "definition": "The highest point of the lowest path that was found on which the guest can travel without end in at least one direction, counted from the defect's lowest form (a form is a relaxed local minimum), at a fixed charge and spin. As for diffusion in equilibrium, the path needn't pass through that form, though a guest that starts there has to get out of it first. The guest may take a host atom's site while that atom stays beside it (within 3.3 Å for the lowest form, unless the path has a lower one, and about 4.7 Å on the way, or 0.3 Å more in the larger cell). It leaves out the energy to form the defect, and any trapping at others.", "method": "Plane-wave PAW DFT in our DFT code, on the host's r²SCAN lattice, with the supercell fixed and all atoms free. Forms were relaxed from many starts and joined by climbing-image elastic bands, in r²SCAN at 420 eV, in 80 sites with one mean-value k-point. The search then went on from its low forms and hops in 320 sites with the Γ point. In all it took 155 relaxations and 111 bands in r²SCAN. r²SCAN's barrier is from single points on the deciding structures, at 520 eV with one mean-value k-point. HSE06's adds to each of those the change from r²SCAN to HSE06 in the 80-site cell, where both relaxed the forms and the bands. HSE06 had no search of its own. The barrier has no spin polarisation. Single points at 420 eV, with the searches' k-points, then tested the lowest form and the highest saddle against r²SCAN's triplet and, if that lay under 2.5 eV above, against a start with opposite spins. Warnings about magnetism can come from those. A charged cell has a uniform background, and no correction, which would nearly cancel in a barrier. There is no zero-point, thermal, spin–orbit or added dispersion term.", "known_errors": "Against measured barriers of interstitials, r²SCAN missed 13 in covalent semiconductors, mostly silicon, by 0.11 eV on average (at worst 0.75 too low); 5 of H, Li and He in TiO₂, SnO₂ and In₂O₃ by 0.42 eV on average (at worst 1.15 too low); and 10 loosely measured ones, most in nitrides, by 0.43 eV on average (at worst 1.15 too low). HSE06 did about as well. None was of a halogen or in HfO₂, ZrO₂ or Al₂O₃, and a measured barrier can include trapping or be along a harder direction. The search can miss a lower form or path. A second one, with other random starts and twice the effort, moved 3 of 97 barriers by over 0.1 eV. VASP, on the same structures, came within 0.02 eV of 18 r²SCAN barriers of closed-shell defects in hosts with a gap, on average, and 0.11 at worst.", "migration_barrier_eV": {"r2SCAN": 2.1, "HSE06": 2.08}, "r2SCAN_barrier_is_for_travel": "in all three dimensions", "directions": {"about": "These are r²SCAN's as relaxed, and those by extent count from form A. Directions and planes are in the conventional cell, and stand for their equivalents, which together may span more dimensions than one path does. All but the lowest had a lighter search, and so are upper bounds.", "r2SCAN_barriers_by_extent_of_travel_eV": {"in all three dimensions": 2.1}}, "path": {"about": "Structures and energies here are r²SCAN's as relaxed, before the final single points, and energies count from form A. A letter stands for all of a form's copies by symmetry, and a hop may be taken either way. Up to five of the lowest forms are listed, with those on the path. Other atoms than those named may lie well off their sites.", "forms": {"A": {"r2SCAN_energy_eV": 0.0, "is": "Hf 1.0 Å from a site of Y, with a displaced Y atom 2.9 Å from it. Nearest to the guest are 3 O at 1.99 Å."}, "B": {"r2SCAN_energy_eV": 0.89, "is": "Hf between the sites. Nearest to the guest are 3 O at 2.08 Å and 3 O at 2.35 Å."}, "C": {"r2SCAN_energy_eV": 0.95, "is": "Hf on a site of Y, with a displaced Y atom 3.0 Å from it. Nearest to the guest are 6 O at 2.01 to 2.19 Å."}, "D": {"r2SCAN_energy_eV": 1.04, "is": "Hf 0.5 Å from a site of Y, with a displaced Y atom 2.9 Å from it. Nearest to the guest are 5 O at 1.99 to 2.42 Å."}, "E": {"r2SCAN_energy_eV": 1.29, "is": "Hf between the sites. Nearest to the guest are 6 O at 2.08 to 2.26 Å."}, "F": {"r2SCAN_energy_eV": 1.52, "is": "Hf between the sites. Nearest to the guest are 2 O at 1.97 Å and 2 O at 2.27 Å."}}, "hops": [{"hop": 1, "between": ["A", "F"], "largest_moves": "Hf by 2.2 Å and Y by 1.6 Å", "r2SCAN_energies_along_it_eV": [0.0, 0.48, 1.63, 1.87, 2.1, 1.93, 1.9, 1.8, 1.52], "is_the_highest": true, "its_moments_or_occupations_change_on_the_way": true}], "a_sequence_of_hops_that_repeats": [1, 1], "at_the_highest_saddle": "Nearest to the guest are 3 O at 1.94 to 2.00 Å."}, "r2SCAN_as_relaxed_by_sites_in_the_supercell_eV": {"80": 2.21, "320": 2.1, "80, for the larger cell's form and saddle": 2.21}, "structures": {"about": "The cells are the host's r²SCAN ones. The atoms are those within 4.5 Å of the guest, in Å from it, as r²SCAN relaxed them. The saddle needn't lie beside the lowest form.", "space_group": "Ia-3 (206)", "conventional_cell_ang": [[10.609, 0.0, 0.0], [0.0, 10.609, 0.0], [0.0, 0.0, 10.609]], "supercell_ang": [[-10.609, 10.609, 10.609], [10.609, -10.609, 10.609], [10.609, 10.609, -10.609]], "lowest_form": ["Hf 0.00 0.00 0.00", "O 0.79 0.92 -1.57", "O -1.57 0.79 0.92", "O 0.92 -1.57 0.79", "Y -1.66 -1.66 -1.66", "O -2.17 0.47 -2.05", "O 0.47 -2.05 -2.17", "O -2.05 -2.17 0.47", "Y -0.49 2.48 2.12", "Y 2.48 2.12 -0.49", "Y 2.12 -0.49 2.48", "O 0.83 3.32 0.46", "O 0.46 0.83 3.32", "O 3.32 0.46 0.83", "Y -2.90 2.10 -0.60", "Y 2.10 -0.60 -2.90", "Y -0.60 -2.90 2.10", "Y -0.62 1.74 -3.26", "Y -3.26 -0.62 1.74", "Y 1.74 -3.26 -0.62", "O -1.62 3.34 -2.06", "O -2.06 -1.62 3.34", "O 3.34 -2.06 -1.62", "O -2.05 3.65 0.81", "O 3.65 0.81 -2.05", "O 0.81 -2.05 3.65"], "highest_saddle": ["Hf 0.00 0.00 0.00", "O -0.89 -0.36 1.68", "O -0.71 1.75 -0.42", "O 1.63 -0.60 -0.99", "Y 0.80 1.20 -2.48", "Y -2.76 0.72 0.58", "O 2.04 -0.97 1.90", "O -0.60 -2.86 -0.57", "Y 1.05 -2.68 0.93", "Y 2.97 0.76 0.59", "O 2.13 2.29 -0.89", "Y 0.67 0.43 3.28", "O -0.31 -0.46 -3.35", "O 1.77 2.05 2.15", "Y -1.92 -1.76 -2.29", "Y 0.72 3.42 0.60", "O -3.38 -0.93 -0.80", "Y -2.10 -1.93 2.92", "O -0.50 -3.38 2.25", "O -0.79 2.40 -3.37", "O 2.20 -3.57 -0.61", "Y 3.36 -1.95 -1.79", "O -3.67 2.03 -0.94", "O -3.74 -0.55 2.09", "Y -2.04 3.40 -1.75", "O -3.25 2.38 1.96"]}, "warnings_in_any_run_including_those_set_aside": {"cutoff_below_recommended": "The cutoff of 420 eV is below the recommended 500 eV.", "changed_orbitals": "An atom's p, d or f electrons moved to other orbitals or atoms between two SCF runs.", "lost_moment": "An atom or the cell lost its initial magnetic moment.", "neb_electronic_states": "The barrier may be based on energies from two different electronic states.", "barrier_in_doubt": "The path is highest at an end point, so it has no barrier, to the accuracy of force_tolerance.", "neb_end_point": "The first end point is at least 0.877 eV higher than another geometry on the same side of the energy maximum, so the barrier from this end point is underestimated."}, "run_times": ["a first look at one charge, with several r²SCAN relaxations side by side, in our DFT code (81 atoms): 512 s on 16 vCPUs (AMD EPYC).", "a stretch of the search, which is many r²SCAN relaxations and elastic bands, in our DFT code, 6 runs (81 to 321 atoms): 385 to 6,963 s each on 16 vCPUs (AMD EPYC).", "r²SCAN single point, in our DFT code, 2 runs (81 atoms): 20 to 36 s each on 16 vCPUs (AMD EPYC).", "r²SCAN single point, at the higher cutoff and on the finer mesh, in our DFT code, 2 runs (321 atoms): 162 to 198 s each on 16 vCPUs (AMD EPYC).", "relaxations in r²SCAN and then in HSE06, in our DFT code (81 atoms): 102 s on 16 vCPUs (AMD EPYC).", "elastic bands in r²SCAN and then in HSE06, with their ends' relaxations, in our DFT code (81 atoms): 1,473 s on 16 vCPUs (AMD EPYC).", "HSE06 single point, in our DFT code (81 atoms): 74 s on 16 vCPUs (AMD EPYC).", "r²SCAN single points that test a closed shell against spin-polarised states, in our DFT code (321 atoms): 1,482 s on 16 vCPUs (AMD EPYC).", "r²SCAN and HSE06 single points that test a closed shell against spin-polarised states, in our DFT code, 2 runs (81 atoms): 447 to 585 s each on 16 vCPUs (AMD EPYC)."]}